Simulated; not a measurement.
{"formula": "C8H7IO", "space_group": "Cc", "property": "relaxed structure and formation energy", "method": {"name": "r²SCAN+rVV10", "program": "dft", "known_error": "On molecular and organic crystals with hydrogen in our tests, none with a Hubbard U, it put 14 formation energies 0.1 eV per atom below their measured enthalpies, and made volumes 5% too small, on average. Its competing phases and elements may have used any of our builds. Put on one zero, their energies agreed within 0.13 meV per atom in nine of ten, but about one magnetic run in fifty ended in another state."}, "notes": ["The values with spin–orbit coupling rest on a further run, with no atom moved. All the others leave it out.", "The hull is built from a list of measured and predicted phases of these elements, in the same method. Most of those were relaxed by a learned potential and then loosely by DFT, which in a few left the potential's cell as it was.", "The formation energy leaves out zero-point energy, which matters with so much hydrogen.", "The cohesive energy is relative to free atoms, and not to free molecules.", "An organic compound can lie far above the hull and still keep, since its bonds change only over high barriers.", "The groups are judged by their atoms' distances, and leave out bonds to metals.", "A label such as C1 counts that element's sites, in the structure's order.", "The formation energy is relative to graphite, H₂ molecules, O₂ molecules and solid I₂.", "Our list of phases has no other structure of this formula, so none was compared.", "In a crystal of molecules, the gap in r²SCAN+rVV10 was typically 35 to 45% narrower than by G₀W₀ in our tests.", "With spin–orbit coupling a gap in r²SCAN+rVV10 is usually too narrow, so it needn't be nearer the real one than the gap without."], "values": {"formation_energy_eV_per_atom": -0.095, "energy_above_hull_meV_per_atom": 192, "cohesive_energy_eV_per_atom": 4.94, "band_gap_eV": 3.02, "gap_is_direct": false, "least_direct_gap_eV": 3.05, "density_g_per_cm3": 2.16, "volume_Å3_per_atom": 11.14, "magnetic_order": "none", "formation_energy_with_spin_orbit_eV_per_atom": -0.094, "band_gap_with_spin_orbit_eV": 2.88, "least_direct_gap_with_spin_orbit_eV": 2.91, "covalent_groups_of_non_metals_per_formula_unit": {"C8H7IO": 1}, "dimensions_of_bonding": 0, "is_polar": true, "nearest_neighbours_Å": {"C–H": 1.08, "C–O": 1.23, "C–C": 1.39, "C–I": 2.09}, "neighbours": {"C1, C2, C7 and C8": "1 H at 1.08 Å and 2 C at 1.39 to 1.40 Å (C–C–C 119 to 121°)", "C3": "2 C at 1.39 Å (121° apart) and 1 I at 2.09 Å", "C4": "3 H (2 at 1.09 and 1 at 1.10 Å) and 1 C at 1.50 Å", "C5": "1 O at 1.23 Å and 2 C at 1.49 and 1.50 Å", "C6": "3 C (2 at 1.40 and 1 at 1.49 Å)", "H1, H2, H3, H4, H5, H6 and H7": "1 C at 1.08 to 1.10 Å", "O": "1 C at 1.23 Å", "I": "1 C at 2.09 Å"}, "lowest_mixture_of_other_formulas": [{"formula": "C", "share_of_atoms": 0.402}, {"formula": "CH4", "space_group": "I-43m", "share_of_atoms": 0.343, "formation_energy_eV_per_atom": -0.258, "structure_is_from": "the Materials Project"}, {"formula": "(H3O)I·2H2O", "space_group": "Cc", "share_of_atoms": 0.216, "formation_energy_eV_per_atom": -0.923, "structure_is_by_analogy": true}, {"formula": "I2", "share_of_atoms": 0.039}], "energy_above_that_mixture_meV_per_atom": 192}, "measured": ["Measured at 173 K: a = 19.425 Å, b = 7.049 Å, c = 5.877 Å and β = 94.41° (Britton and Brennessel, Acta Crystallographica C, 2004; COD 2014255). The relaxed volume is 5.6% smaller. In the measured cell, the relaxed fractional coordinates put every atom but H within 0.06 Å of its measured place, and every H within 0.34 Å. A measured place of H is often rough, above all where it was found with X-rays, which hardly see H and put it too near the atom that it is bonded to.", "Measured: volume 11.80 Å³/atom (173 K, diffraction)."], "structure": {"cell": {"a": 19.18, "b": 6.822, "c": 5.807, "beta": 94.27}, "sites": [["C", "4a", 0, 0.1831, 0], ["C", "4a", 0.0322, 0.3086, 0.3836], ["C", "4a", 0.0508, 0.2417, 0.1697], ["C", "4a", 0.2813, 0.2708, 0.6147], ["C", "4a", 0.3355, 0.2331, 0.8088], ["C", "4a", 0.4102, 0.24, 0.7569], ["C", "4a", 0.43, 0.3057, 0.5432], ["C", "4a", 0.462, 0.1835, 0.9259], ["H", "4a", 0.0148, 0.1299, 0.835], ["H", "4a", 0.0721, 0.3537, 0.515], ["H", "4a", 0.2299, 0.2298, 0.6655], ["H", "4a", 0.2926, 0.1917, 0.4588], ["H", "4a", 0.2807, 0.4276, 0.5728], ["H", "4a", 0.3909, 0.3476, 0.4076], ["H", "4a", 0.4464, 0.1319, 0.0907], ["O", "4a", 0.3193, 0.202, 0.0062], ["I", "4a", 0.156, 0.2317, 0.097]], "relaxed_in": "r²SCAN+rVV10", "before_relaxation": {"source": "a measured one from the Crystallography Open Database", "space_group": "Cc", "cell": {"a": 19.425, "b": 7.049, "c": 5.877, "beta": 94.41}, "sites": [["C", "4a", 0, 0.1812, 0], ["C", "4a", 0.0317, 0.3105, 0.3751], ["C", "4a", 0.05, 0.242, 0.167], ["C", "4a", 0.2823, 0.2684, 0.6184], ["C", "4a", 0.3373, 0.2347, 0.8073], ["C", "4a", 0.4111, 0.2402, 0.7546], ["C", "4a", 0.4309, 0.3088, 0.5427], ["C", "4a", 0.4627, 0.1829, 0.9173], ["H", "4a", 0.0132, 0.1336, 0.8585], ["H", "4a", 0.0661, 0.3525, 0.4873], ["H", "4a", 0.2368, 0.2613, 0.6792], ["H", "4a", 0.2856, 0.1716, 0.5001], ["H", "4a", 0.2886, 0.3944, 0.5525], ["H", "4a", 0.3965, 0.3484, 0.4288], ["H", "4a", 0.4503, 0.1383, 0.061], ["O", "4a", 0.3226, 0.2031, 0.0021], ["I", "4a", 0.1537, 0.2319, 0.0961]]}}, "notes_on_the_results": {"notes": ["DFT reaches this structure both by itself and after a learned potential has taken the relaxation's first steps. No distortion of lower symmetry was looked for, except any that an order of spins or orbitals brings, so the crystal may be unstable against one.", "Its volume ends 6% smaller than in the measured structure from which it began. The calculation leaves out thermal and zero-point expansion.", "The strongest bonds, judged by their lengths, form separate C₈H₇OI groups, and the shortest contact between those is H–H at 2.47 Å. Between atoms other than H it is O–I at 3.22 Å.", "No moments survive from a start with parallel spins.", "The band gap is indirect, from Γ to a point near k = (0, 0.43, 0). The least direct gap lies at Γ. Here k is in the reciprocal axes of the conventional cell."]}, "run_times": {"relaxation_and_ground_state": ["The learned potential PET-MAD, first guess at the structure, which DFT may not use (34 atoms): 21 s on 4 vCPUs (AMD EPYC).", "r²SCAN+rVV10 single point, 2 runs (34 atoms, 24 k-points, spin-polarised): 8 to 20 s each on 16 vCPUs.", "r²SCAN+rVV10 single point (34 atoms, 18 k-points): 22 s on 4 vCPUs (Intel Xeon).", "r²SCAN+rVV10 relaxation, 5 runs (34 atoms): from 5 s (24 k-points, 2 steps) to 33 s (24 k-points, 11 steps) on 16 vCPUs, summing to 89 s.", "r²SCAN+rVV10 single point with band energies, 2 runs (34 atoms, 24 k-points): 9 s (bands at 63 k-points) and 12 s (bands at 19 k-points) on 16 vCPUs.", "r²SCAN+rVV10+SOC single point with band energies, 2 runs (34 atoms, 18 k-points): 20 s (bands at 12 k-points) and 44 s (with a search for the band edges over many further k-points) on 16 vCPUs (Intel Xeon).", "Together these used 57 vCPU-minutes."]}}